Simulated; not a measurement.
{"formula": "KSnI2Br", "space_group": "P2_1/m", "property": "orbital make-up of the electronic states", "method": {"name": "r²SCAN+rVV10, with Löwdin's projections of the states", "program": "our DFT code", "known_error": "In our tests on 61 crystals, our DFT code and VASP agreed within 0.05 eV on a centre and 1 point on a share nine times in ten, but another choice of orbitals often changes a share by 10 to 60% of itself, and typically moves a centre by 0.1 eV, or by 0.3 for an early metal's d and 0.7 for a metal's p."}, "notes": ["Our DFT code projects the states on free atoms' orbitals, made orthogonal by Löwdin's method, and our own script averages over energy, so counts and shares are approximate.", "A shell's centre is the mean energy of the middle 80% of its filled states, over all its element's atoms, and its marks are the means around their 10% and 90% points. Its count includes its share of the bonds, so a formally empty shell has one too.", "Energies are from the valence-band top, and states are counted down to −17 eV. A shell may have gaps between its marks, so its centre is a mean and needn't be a level. Weight in a distant band can pull a mark far out, and the centre too.", "The shares of the highest filled and the lowest empty state are means over any states that are degenerate with them. Those within 0.3 eV can differ, since a flatter band nearby can outweigh that state.", "The rest of the states lies in shells that aren't named, such as most elements' outer s, or in no orbital, as between the atoms. Most metals' empty p shells aren't projected on, so their neighbours' counts and shares take in part of that weight.", "These states are calculated without spin–orbit coupling, which would split Br 4p, I 5p and Sn 5p.", "The remaining notes are on the crystal's structure and ground state.", "The gap of a halide in r²SCAN+rVV10 is typically 25 to 35% too narrow, by our tests."], "structure": {"cell": {"a": 5.947, "b": 8.598, "c": 8.525, "beta": 109.34}, "sites": [["K", "2e", 0.1816, 0.25, 0.3511], ["Sn", "2e", 0.4815, 0.25, 0.9567], ["I", "4f", 0.3435, 0.508, 0.7008], ["Br", "2e", 0.9325, 0.25, 0.9494]], "relaxed_in": "r²SCAN+rVV10", "starting_structure": "a calculated one, made by putting other elements into a structure from the Materials Project or the Crystallography Open Database and relaxing it with the learned potential PET-OMat"}, "values": {"filled_shells": {"K 3p": {"electrons_per_atom": 6.0, "centre_eV": -13.54, "lower_mark_eV": -13.6, "upper_mark_eV": -13.5}, "Sn 5s": {"electrons_per_atom": 1.9, "centre_eV": -5.4, "lower_mark_eV": -8.0, "upper_mark_eV": -0.5}, "Sn 5p": {"electrons_per_atom": 1.6, "centre_eV": null, "lower_mark_eV": null, "upper_mark_eV": -1.6}, "I 5p": {"electrons_per_atom": 5.4, "centre_eV": -2.03, "lower_mark_eV": -3.4, "upper_mark_eV": -1.0}, "Br 4p": {"electrons_per_atom": 5.5, "centre_eV": -2.27, "lower_mark_eV": -4.1, "upper_mark_eV": -1.3}}, "shares_within_0.3_eV_of_the_valence_band_top_percent": {"I 5p": 49, "Sn 5s": 26, "Br 4p": 16, "Sn 5p": 7, "the rest": 2}, "shares_within_0.3_eV_of_the_conduction_band_bottom_percent": {"Sn 5p": 74, "Br 4p": 6, "I 5p": 5, "Sn 5s": 2, "the rest": 14}, "shares_of_the_highest_filled_state_percent": {"I 5p": 46, "Sn 5s": 27, "Br 4p": 18, "Sn 5p": 7, "the rest": 2}, "shares_of_the_lowest_empty_state_percent": {"Sn 5p": 75, "Br 4p": 5, "Sn 5s": 2, "I 5p": 2, "the rest": 16}}, "ground_state": {"method": "r²SCAN+rVV10", "program": "our DFT code", "energy_above_hull_meV_per_atom": 44, "magnetic_order": "none"}, "notes_on_the_results": {"notes": ["Part of Sn 5p lies far down, among the s bands, which pull its lower mark down to −12.3 eV, and can pull its centre too, which comes out at −3.85 eV, so neither is given as a value.", "The highest energy at which K 3p holds most of the states is −13.48 eV, and the next band begins 0.95 eV above that."]}, "run_times": {"this_property": ["Our DFT code, r²SCAN+rVV10 single point with density of states (10 atoms, 45 k-points, 490-point k-mesh for the density of states): 38 s on 16 vCPUs (Intel Xeon)."]}}